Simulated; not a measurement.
{"formula": "TlPuS2", "space_group": "P6_3/mmc", "property": "refractive index and optical absorption", "method": {"name": "r²SCAN+rVV10 by independent particles, moved to HSE06's gap, without excitons, local fields, phonons or spin–orbit coupling", "program": "dft", "known_error": "We have no test on magnets, and in our tests on 54 other crystals with direct gaps over 1.2 eV, it missed the refractive index measured below the gap by 3% on average."}, "notes": ["Spin–orbit coupling, which is left out, splits a partly filled f shell, and may change the gap and this spectrum markedly.", "The onsets share the error of HSE06's gap. We have no test on such magnets, and in our tests on four magnetic dioxides of actinides HSE06 missed the measured gap by 0.3 eV on average.", "Coordinates of k are in the reciprocal axes of the conventional cell.", "The remaining notes are on the crystal's structure and ground state.", "A partly filled 5f shell has several states in r²SCAN, and a calculation can end in one that is up to 0.1 eV per atom above the lowest, with another gap and another ranking of the magnetic orders.", "r²SCAN puts the filled 5f levels of plutonium too high and the empty ones too low, so the real gap may be much wider than r²SCAN's.", "r²SCAN+rVV10 can choose the wrong magnetic order, or give one to a crystal that really has none."], "caution": "Some of these results are doubtful; see the notes after them.", "structure": {"cell": {"a": 4.104, "c": 14.766}, "sites": [["Tl", "2c", "1/3", "2/3", 0.25], ["Pu", "2a", 0, 0, 0], ["S", "4f", "1/3", "2/3", 0.6008]], "relaxed_in": "r²SCAN+rVV10", "starting_structure": "a calculated one from the Alexandria database"}, "values": {"refractive_index_at_long_wavelengths": 2.53, "electronic_permittivity": 6.4, "refractive_index_at_589_nm": 2.71, "refractive_index_at_589_nm_by_polarisation": {"across c": 2.79, "along c": 2.54}, "birefringence_at_long_wavelengths": 0.148, "birefringence_at_589_nm": 0.264, "abbe_number": null, "onset_of_direct_absorption_at_1_per_μm_eV": 2.66, "onset_above_band_gap_eV": 0.97, "onset_of_direct_absorption_at_10_per_μm_eV": 2.89, "direct_absorption_at_589_nm_per_μm": 0, "efficiency_of_an_ideal_solar_cell_0.5_μm_thick_by_direct_absorption_percent": 5.5}, "ground_state": {"method": "r²SCAN+rVV10", "program": "dft", "energy_above_hull_meV_per_atom": 0, "magnetic_order": "antiferromagnetic", "kind_of_order_is_decided_in_this_method": false}, "notes_on_the_results": {"notes": ["Every transition is moved up by 1.92 eV, which makes the least direct gap 2.62 eV, as in HSE06. The band gap in HSE06 is 1.69 eV, and without phonons nothing is absorbed between the two.", "The transition across r²SCAN+rVV10's least direct gap, at a point near k = (0.32, 0.32, 0.5), is forbidden or nearly so: its Kane energy 2|p|²/m is under 0.01 eV. No transition at that point up to 3.0 eV higher has a mean Kane energy of 1 eV.", "Some polarisation reaches 1 per μm at 2.65 eV, and at 3.11 eV all of them do, a spread of 0.45 eV. By axis, it is first reached at 2.66 eV across c and 3.11 eV along c.", "Up to 10 eV, the mean ε₂, smoothed by 0.1 eV, has peaks of 2.4 at 3.0 eV, 4.2 at 4.2 eV and 11 at 6.4 eV.", "The mean index rises by 0.2345 from 656 to 486 nm, for an Abbe number of 7.3, which doesn't count, since the crystal absorbs at or near those wavelengths.", "Sunlight (AM1.5G) offers 22.7 mA/cm² above the band gap of 1.69 eV, of which a film 500 nm thick on a mirror, with no reflection at its front, absorbs 4.4 by direct transitions. With only the radiative loss of a perfect absorber with that gap, a film's efficiency would be 5.5%. With so indirect a gap a real film also absorbs with a phonon's help, as silicon does, and could be far more efficient. That is as uncertain as the absorption near the edge.", "The shift exceeds the gap that it corrects, so the strength of the absorption near the edge is uncertain. Where that absorption is strong, the index is uncertain too, even at long wavelengths. In a magnet one shift for all transitions is crude, and those within an ion's own shell, which colour many such crystals, are missing. Its magnetic order, with its orbitals, has less symmetry than the given structure, and so adds to any difference between polarisations. Domains, or warmth, would average that part out. With Tl and Pu, spin–orbit coupling could lower the edge by anything from almost nothing to about 1.2 eV, and no value from this spectrum is corrected for that. If p, d or f levels of Tl and Pu form a band edge, spin–orbit coupling mixes them, which can brighten a weak or forbidden transition, though not one that parity forbids, and can shrink the spread between polarisations. r²SCAN+rVV10 misplaces the f levels of Pu, so the transitions from or to them are unreliable.", "The order of its spins splits polarisations that the given structure makes alike, so the spread of the onsets is unsure, and the birefringence may owe something to that order.", "The remaining notes are on the crystal's structure and ground state.", "The ground state's moments on plutonium are the spins alone, without the orbital moments that spin–orbit coupling brings. The real moments on plutonium, and their order, may be quite different, or they may vanish.", "The magnetic order is undecided, since the lowest states are too close to rank with confidence.", "The gap depends on the order: in r²SCAN+rVV10 and on the same k-points, another state, with a net moment of 5.0 μB per formula unit, has a gap that is 0.13 eV narrower.", "A distortion to a lower symmetry strains the crystal by up to 0.7% and shifts atoms by up to 0.02 Å, which is averaged out in the structure that is given."]}, "run_times": {"this_property": ["HSE06 single point with band energies, 2 runs (8 atoms, 30 k-points, bands at 7 k-points, spin-polarised): 5.5 to 14 min each on 16 vCPUs (Intel Xeon).", "PBEsol+U single point, 2 runs (8 atoms, 12 k-points, spin-polarised): 8 to 19 s each on 4 vCPUs (Intel Xeon).", "PBEsol+U search for the lowest filling of the orbitals (8 atoms, 12 k-points, spin-polarised, light settings): 67 s on 4 vCPUs (Intel Xeon).", "r²SCAN+rVV10 single point with independent-particle optics, 2 runs (8 atoms, 200 k-points, spin-polarised): 68 s (1 k-point for the optics, 37 empty bands) and 6.2 min (64 empty bands, k·p interpolation between the k-points) on 16 vCPUs (Intel Xeon).", "Together these used 7.3 vCPU-hours."]}}